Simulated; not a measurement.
{"formula": "Sr2CoGe2O7", "space_group": "P-42_1m", "property": "electronic permittivity and Born charges", "method": {"name": "HSE06 perturbation theory, with the ions held, on the structure from r²SCAN+U (U = 2.3 eV on Co), in its magnetic order", "program": "dft", "known_error": "In our tests of HSE06 on 15 magnetic insulators, beside four in which it gave no value or didn't finish, the electronic permittivity was typically 6% from the measured one, and no crystal's mean error was much over 10%, except in two compounds of Eu, whose values were 20 and 51% too high."}, "notes": ["The indices and the reflectance, at normal incidence, hold well below the gap and above the vibrations, and the polarisability is by Clausius and Mossotti's relation. A single permittivity is a mean over directions, and the single index and the reflectance follow from the mean electronic permittivity. The principal indices are listed lowest first, and the birefringence is their spread.", "Tensors have x along a and y in the plane of a and b, and a Born tensor is that of the atom at its site's listed position, with a row for each direction of the field. An element's sites are numbered in the structure's order.", "The structure's stability wasn't tested in HSE06.", "The remaining notes are on the crystal's structure and ground state.", "In our tests on oxides, the gap in r²SCAN with a U missed measured ones by 0.5 eV on average, and was about as often too wide as too narrow.", "r²SCAN+U can choose the wrong magnetic order, or give one to a crystal that really has none."], "values": {"electronic_permittivity": 2.98, "refractive_index": 1.73, "principal_refractive_indices": [1.718, 1.731, 1.731], "birefringence": 0.013, "reflectance_below_the_gap": 0.071, "electronic_polarisability_Å3_per_formula_unit": 16.9, "electronic_permittivity_tensor": [[3.0, 0, 0], [0, 3.0, 0], [0, 0, 2.95]], "born_charges_e": [{"site": "Sr", "mean": 2.49, "tensor": [[2.41, 0.25, -0.13], [0.25, 2.41, -0.13], [-0.03, -0.03, 2.65]]}, {"site": "Co", "mean": 2.04, "tensor": [[2.34, -0.03, 0], [0.03, 2.34, 0], [0, 0, 1.43]]}, {"site": "Ge", "mean": 2.98, "tensor": [[3.06, 0.01, 0.03], [0.01, 3.06, 0.03], [0.01, 0.01, 2.82]]}, {"site": "O1", "mean": -2.03, "tensor": [[-2.23, 0.8, 0], [0.8, -2.23, 0], [0, 0, -1.65]]}, {"site": "O2", "mean": -1.77, "tensor": [[-1.58, -0.08, -0.02], [-0.08, -1.58, -0.02], [0.01, 0.01, -2.17]]}, {"site": "O3", "mean": -1.85, "tensor": [[-1.68, -0.27, 0.13], [-0.35, -2.27, -0.01], [0.11, 0.06, -1.6]]}]}, "structure": {"cell": {"a": 8.183, "c": 5.328}, "sites": [["Sr", "4e", 0.1653, 0.6653, 0.4933], ["Co", "2a", 0, 0, 0], ["Ge", "4e", 0.3574, 0.8574, 0.0496], ["O", "2c", 0, 0.5, 0.8181], ["O", "4e", 0.3616, 0.8616, 0.7263], ["O", "8f", 0.0815, 0.1798, 0.7909]], "relaxed_in": "r²SCAN+U (U = 2.3 eV on Co)", "starting_structure": "a measured one from the Crystallography Open Database"}, "ground_state": {"method": "r²SCAN+U", "program": "dft", "energy_above_hull_meV_per_atom": 0, "magnetic_order": "antiferromagnetic"}, "run_times": {"this_property": ["HSE06 single point (24 atoms, 16 k-points, spin-polarised): 3.2 min on 16 vCPUs (AMD EPYC).", "HSE06 DFPT permittivity and Born charges with their ground state (24 atoms, 16 k-points, spin-polarised): 14 min on 32 vCPUs (AMD EPYC).", "Together these used 8.4 vCPU-hours."]}}